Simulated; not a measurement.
{"formula": "CuCoF6", "space_group": "C2/m", "property": "band gap", "method": {"name": "HSE06, without phonons or spin–orbit coupling", "program": "dft", "known_error": "In our tests on 44 magnetic insulators of 3d metals, HSE06 missed the measured gap, mostly an edge of absorption, by 0.7 eV on average, and was usually too wide."}, "notes": ["Whether the gap is direct is judged in the zone of the magnetic cell, which is twice as large as the crystal's primitive cell and folds its bands.", "Excitations within a partly filled d shell can absorb light far below this gap.", "The remaining notes are on the crystal's structure and ground state.", "r²SCAN+U+rVV10 can choose the wrong magnetic order, or give one to a crystal that really has none."], "caution": "The crystal's structure or ground state is in some doubt; see the notes after the results.", "values": {"band_gap_eV": 3.38, "gap_type": "indirect", "least_direct_gap_eV": 3.43, "sizes_of_the_largest_moments_within_atomic_spheres_μB": {"Co": 3.15, "Cu": 1.27, "F": 0.21}}, "structure": {"cell": {"a": 4.755, "b": 8.214, "c": 4.751, "beta": 103.58}, "sites": [["Cu", "2a", 0, 0, 0], ["Co", "2d", 0, 0.5, 0.5], ["F", "4i", 0.2569, 0, 0.7501], ["F", "8j", 0.2589, 0.3502, 0.7534]], "relaxed_in": "r²SCAN+U+rVV10 (U = 2.3 eV on Co)", "starting_structure": "a calculated one from the Alexandria database"}, "ground_state": {"method": "r²SCAN+U+rVV10", "program": "dft", "energy_above_hull_meV_per_atom": 44, "band_gap_eV": 1.57, "magnetic_order": "antiferromagnetic"}, "notes_on_the_results": {"notes": ["The remaining notes are on the crystal's structure and ground state.", "Another structure of this formula, one from Alexandria in space group R-3, lies 19 meV per atom below the crystal."]}, "run_times": {"this_property": ["HSE06 single point with band energies (16 atoms, 48 k-points, bands at 5 k-points, spin-polarised): 54 s on 16 vCPUs (AMD EPYC)."]}}